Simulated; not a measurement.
{"formula": "BaZrF6", "space_group": "R-3", "property": "electric field gradients and quadrupole couplings", "method": {"name": "r²SCAN", "program": "dft", "known_error": "In our tests on 74 crystals, 83 quadrupole couplings of various elements lay typically 10% from the measured ones, and within 25% four times in five, though small ones can be far off."}, "notes": ["The gradients are for atoms at rest. Vzz is the tensor's principal value of largest size. A coupling is the size of eQVzz/h, for the isotope's tabulated quadrupole moment Q (Stone, IAEA, INDC(NDS)-0833, 2021).", "The remaining notes are on the crystal's structure and ground state.", "The gap of a halide in r²SCAN is typically 25 to 35% too narrow, by our tests."], "values": {"sites": {"Ba": {"Vzz_1e21_V_per_m2": 8.29, "asymmetry": 0.0, "Vzz_axis": "along c", "isotope": "137Ba", "quadrupole_coupling_size_MHz": 47.3, "highest_NQR_line_MHz": 23.7}, "Zr": {"Vzz_1e21_V_per_m2": -7.38, "asymmetry": 0.0, "isotope": "91Zr", "quadrupole_coupling_size_MHz": 31.4, "highest_NQR_line_MHz": 9.43}, "F": {"Vzz_1e21_V_per_m2": -2.7, "asymmetry": 0.77}}}, "structure": {"cell": {"a": 7.421, "c": 7.487}, "sites": [["Ba", "3a", 0, 0, 0], ["Zr", "3b", 0, 0, 0.5], ["F", "18f", 0.0647, 0.2369, 0.6684]], "relaxed_in": "r²SCAN", "starting_structure": "a calculated one from the Open Quantum Materials Database"}, "ground_state": {"method": "r²SCAN", "program": "dft", "energy_above_hull_meV_per_atom": 37, "magnetic_order": "none"}, "notes_on_the_results": {"notes": ["The remaining notes are on the crystal's structure and ground state.", "The crystal lies 37 meV per atom above another structure of this formula, a measured one (COD 2106543) in space group P2_1/c."]}, "run_times": {"this_property": ["r²SCAN single point with electric field gradients (8 atoms, 320 k-points): 9 s on 4 vCPUs (AMD EPYC)."]}}